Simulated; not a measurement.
{"material": "amorphous SiO₂/largely crystalline HfO₂ with an oxide layer of 75% Tb and 25% Y", "family": "dipole layers between amorphous silica and largely crystalline hafnia", "design": {"dopant": "Tb", "codopant": "Y", "share": 25}, "added_cations_1e14_per_cm2": {"Tb": 5.44, "Y": 1.81}, "method": "Learned potentials made this structure. NEP89 quenched the two films, and PET-MAD relaxed them, and then, with every mass set to 25 u, melted the middle of the stack at 5000 K, held it at 3200 K for 4.5 ps, cooled it to 1400 K in 9 ps and then to 100 K, and relaxed it. r²SCAN in our DFT code at 500 eV (PAW, Γ point, dipole correction) then relaxed it for up to 12 steps, towards 0.12 eV/Å. Atoms tagged 0 stayed where the potentials put them, and those tagged 2 moved as one body. The undoped stacks' and crystalline oxides' values were calculated beforehand in our DFT code, with the same PAW files. A threshold shift is the vacuum step of a blank, which is the same stack with a layer of HfO₂, less this stack's. The learned potential is poor for open 4f shells, so it melted Y in place of Tb, and only the DFT relaxation tells the two apart. There Tb is trivalent, with its 4f electrons held in the core, so their levels are left out of the gap.", "check_against_measurements": "This method missed its check: for six elements, differences between mean shifts were 0.32 V off, where 0.25 was allowed and predicting no change gives 0.44. That supports a large change's direction, and not its size. The other quantities are unchecked. No measured shift was compared for Tb. Measured with Y alone, in other stacks: −0.14 V for 0.1 nm of its oxide, and −0.22 V for 0.7 nm (Zheng et al., IEEE Transactions on Electron Devices, 2022).", "limits": "There is no silicon channel, gate metal or fixed charge, and the layer was put at the interface by hand. The potentials have no explicit long-range electrostatics. PET-MAD's energies favour large dipoles more than r²SCAN's do, so it probably exaggerates differences between layers. The slab's free faces can set its gap. The melt's height is fixed by an assumed volume for each oxide, which the added thickness mostly repeats.", "note": "This is one small glass. Its step scatters from glass to glass by 0.6 to 1.2 V, depending on the layer, so only the mean of many is a prediction. A state's shares are as our DFT code divides it among the atoms, and another division would give other shares.", "caution": "Some of these results are doubtful; see the notes after them.", "zero_of_the_shifts": "The blank only adds HfO₂ to HfO₂, which should shift nothing, yet its vacuum step lies 0.26 ± 0.05 V from that of the stack with no layer, for an unknown cause. So the zero of these shifts is unsure by about that much, and those from the blank were mostly more negative than the measured ones.", "threshold_shift_of_all_cells_V": {"mean": -0.45, "standard_error": 0.07, "cells": 126, "mean_from_the_stack_with_no_layer": -0.193}, "r2SCAN": {"vacuum_step_hafnia_less_silica_eV": -0.638, "slab_gap_eV": 4.273, "highest_filled_state_shares": {"Si": 0.0, "O": 0.95, "Hf": 0.04, "Y": 0.0, "Tb": 0.0}, "lowest_empty_state_shares": {"Si": 0.03, "O": 0.54, "Hf": 0.31, "Y": 0.03, "Tb": 0.09}, "threshold_shift_V": -0.758, "largest_force_left_eV_per_angstrom": 0.073, "dopants": {"Tb": {"effective_coordination_number": 5.62, "oxygen_bond_angstrom": 2.332, "share_of_its_oxygens_on_Si": 0.36, "share_of_its_oxygens_on_Hf": 0.79}, "Y": {"effective_coordination_number": 5.49, "oxygen_bond_angstrom": 2.301, "share_of_its_oxygens_on_Si": 0.42, "share_of_its_oxygens_on_Hf": 0.92}}, "Si_O_Si_bridges": 41, "oxygens_on_one_Si": 14, "O_O_bonds": 0}, "structure_from_the_learned_potentials": {"cell_angstrom": [10.5, 10.5, 29.0], "elements": "Si O O Si O O O O O O O O O O Si O O O O Si O Si O Si O O O Si O O Si O Si Si O O O O O Si O O Si Si Si Si Si O O O O O O Si Si O O O Si Si Si Si O O O O O O Si Si O O O O Hf O O Hf Hf O O Hf O O O O O Hf Hf O O Hf Hf O O Hf O O O O O Hf O O O Hf Hf Hf O O Hf O O O Hf O O O O O O O O Hf O Hf Hf Hf Hf O O O O O O O O Hf Hf Hf Hf O O O Y O O Tb Y O O Tb O Tb O Tb O O O Tb O Tb O O", "tags": "10011111001101001000000010101101100110010001010000011001001111001111100122122122222111111222112121112121222112121222112211221121211122121222111111111111111111111111", "positions_angstrom": [[5.77, 5.934, 9.721], [6.033, 1.217, 6.196], [3.886, 8.082, 8.512], [6.845, 4.768, 15.124], [5.615, 5.388, 17.844], [7.915, 8.343, 12.174], [10.32, 0.575, 9.482], [6.737, 4.774, 10.318], [4.447, 2.524, 7.922], [1.002, 2.716, 5.159], [3.1, 5.024, 14.1], [9.304, 2.634, 13.32], [8.086, 0.843, 7.881], [1.363, 7.787, 9.543], [3.244, 1.565, 8.452], [6.092, 9.52, 7.728], [1.008, 6.711, 11.754], [9.304, 9.105, 7.93], [6.905, 5.936, 5.924], [1.547, 9.244, 5.762], [5.449, 5.414, 8.174], [9.769, 4.477, 8.391], [0.288, 3.91, 7.291], [2.596, 6.413, 5.886], [0.864, 4.29, 13.014], [10.462, 9.365, 5.483], [7.462, 2.591, 11.485], [6.982, 0.121, 6.898], [9.446, 7.515, 10.43], [4.45, 6.093, 10.633], [2.14, 1.703, 5.774], [1.38, 3.183, 15.316], [7.933, 8.144, 10.564], [4.805, 9.402, 8.699], [7.857, 9.764, 5.83], [8.808, 3.452, 9.219], [5.146, 9.484, 10.283], [8.753, 5.523, 7.701], [1.642, 5.239, 5.288], [4.503, 9.194, 11.749], [5.622, 3.816, 6.023], [9.032, 7.354, 5.867], [8.516, 5.862, 6.137], [7.662, 2.707, 13.117], [4.952, 2.414, 6.372], [10.191, 3.522, 12.254], [9.152, 8.893, 6.295], [4.192, 6.049, 5.866], [2.104, 0.169, 5.222], [2.278, 7.878, 5.18], [9.487, 4.816, 5.276], [2.412, 1.559, 9.898], [6.143, 6.228, 15.294], [5.515, 5.344, 6.539], [2.284, 7.912, 8.263], [6.839, 1.563, 13.882], [2.138, 6.531, 7.44], [2.01, 1.713, 7.41], [8.982, 10.38, 8.871], [0.369, 6.726, 10.279], [2.081, 3.738, 13.942], [7.996, 3.852, 10.583], [3.814, 0.082, 8.29], [1.738, 9.137, 7.366], [0.185, 5.354, 9.445], [0.317, 2.621, 11.067], [6.778, 7.28, 9.811], [2.917, 8.91, 11.89], [0.901, 1.222, 10.527], [0.465, 4.179, 5.701], [3.65, 2.209, 5.424], [8.076, 9.706, 10.043], [7.396, 10.082, 23.775], [2.148, 3.071, 23.792], [5.608, 8.378, 19.687], [2.148, 10.076, 23.78], [4.591, 6.568, 23.841], [2.036, 8.008, 19.672], [6.02, 3.072, 22.301], [9.835, 3.075, 23.838], [7.395, 3.079, 23.768], [0.775, 10.077, 22.308], [9.837, 6.579, 23.832], [6.016, 8.224, 17.802], [8.458, 8.132, 16.585], [6.04, 10.257, 20.21], [0.172, 10.132, 16.298], [2.735, 0.438, 13.061], [4.974, 4.797, 19.594], [2.148, 6.579, 23.791], [4.592, 3.066, 23.836], [0.777, 3.078, 22.317], [9.428, 4.853, 19.754], [0.618, 7.716, 14.364], [10.161, 4.826, 22.023], [6.112, 1.724, 15.973], [2.184, 8.324, 21.829], [2.817, 0.659, 18.037], [0.165, 4.86, 18.129], [1.041, 0.248, 11.852], [7.432, 8.326, 21.824], [8.645, 10.05, 16.236], [10.159, 8.328, 22.017], [3.266, 6.186, 19.407], [2.187, 4.829, 21.836], [8.69, 8.327, 23.406], [3.44, 1.319, 23.414], [2.537, 2.329, 16.77], [2.91, 4.186, 17.366], [7.434, 4.834, 21.819], [1.492, 8.615, 15.799], [4.591, 10.069, 23.839], [5.859, 6.502, 20.282], [9.837, 10.077, 23.831], [8.687, 1.326, 23.402], [7.431, 1.327, 21.817], [9.072, 0.076, 18.4], [1.046, 9.835, 20.146], [10.16, 1.33, 22.018], [4.904, 1.32, 22.017], [1.284, 8.551, 17.906], [5.929, 3.019, 20.157], [4.909, 4.823, 22.026], [3.44, 8.318, 23.414], [5.7, 1.203, 17.964], [1.868, 4.646, 19.308], [8.687, 4.826, 23.406], [7.358, 6.66, 17.255], [6.022, 10.072, 22.306], [3.432, 3.378, 19.708], [8.136, 4.935, 16.126], [6.344, 10.111, 15.68], [2.184, 1.331, 21.829], [4.908, 8.32, 22.023], [0.715, 2.005, 17.644], [7.397, 6.578, 23.785], [8.278, 6.227, 18.92], [0.778, 6.577, 22.314], [6.026, 6.573, 22.311], [3.443, 4.82, 23.419], [0.574, 0.073, 18.32], [3.809, 8.997, 19.243], [0.755, 6.417, 20.172], [8.589, 3.297, 18.88], [9.641, 3.336, 16.855], [2.432, 10.044, 14.742], [7.247, 4.2, 13.656], [6.739, 9.721, 13.541], [4.12, 5.687, 16.191], [2.711, 2.402, 13.241], [8.838, 9.792, 14.218], [3.204, 6.634, 12.298], [3.347, 7.806, 16.177], [10.114, 8.629, 12.768], [8.121, 1.668, 16.431], [4.155, 1.33, 19.768], [5.744, 3.701, 15.69], [4.684, 0.121, 12.573], [4.086, 1.406, 15.815], [7.529, 1.437, 19.363], [0.579, 3.443, 20.258], [4.412, 9.728, 16.915], [9.133, 4.549, 11.552], [5.202, 8.083, 12.669]]}, "structure_after_r2SCAN": {"cell_angstrom": [10.5, 10.5, 29.0], "elements": "Si O O Si O O O O O O O O O O Si O O O O Si O Si O Si O O O Si O O Si O Si Si O O O O O Si O O Si Si Si Si Si O O O O O O Si Si O O O Si Si Si Si O O O O O O Si Si O O O O Hf O O Hf Hf O O Hf O O O O O Hf Hf O O Hf Hf O O Hf O O O O O Hf O O O Hf Hf Hf O O Hf O O O Hf O O O O O O O O Hf O Hf Hf Hf Hf O O O O O O O O Hf Hf Hf Hf O O O Y O O Tb Y O O Tb O Tb O Tb O O O Tb O Tb O O", "tags": "10011111001101001000000010101101100110010001010000011001001111001111100122122122222111111222112121112121222112121222112211221121211122121222111111111111111111111111", "positions_angstrom": [[5.804, 5.881, 9.728], [6.033, 1.217, 6.196], [3.886, 8.082, 8.512], [6.993, 4.586, 15.027], [5.949, 5.138, 17.732], [8.012, 8.236, 12.159], [10.318, 0.576, 9.464], [6.756, 4.692, 10.304], [4.447, 2.524, 7.922], [1.002, 2.716, 5.159], [3.202, 4.925, 14.088], [9.395, 2.566, 13.285], [8.086, 0.843, 7.881], [1.362, 7.799, 9.534], [3.244, 1.565, 8.452], [6.092, 9.52, 7.728], [1.086, 6.631, 11.696], [9.304, 9.105, 7.93], [6.905, 5.936, 5.924], [1.547, 9.244, 5.762], [5.449, 5.414, 8.174], [9.769, 4.477, 8.391], [0.288, 3.91, 7.291], [2.596, 6.413, 5.886], [0.935, 4.247, 12.997], [10.462, 9.365, 5.483], [7.567, 2.472, 11.411], [6.982, 0.121, 6.898], [9.492, 7.458, 10.378], [4.482, 6.04, 10.628], [2.14, 1.703, 5.774], [1.501, 3.023, 15.231], [7.987, 8.077, 10.553], [4.805, 9.402, 8.699], [7.857, 9.764, 5.83], [8.833, 3.425, 9.191], [5.207, 9.454, 10.26], [8.753, 5.523, 7.701], [1.642, 5.239, 5.288], [4.574, 9.146, 11.722], [5.622, 3.816, 6.023], [9.032, 7.354, 5.867], [8.516, 5.862, 6.137], [7.76, 2.574, 13.04], [4.952, 2.414, 6.372], [10.253, 3.495, 12.231], [9.152, 8.893, 6.295], [4.192, 6.049, 5.866], [2.104, 0.169, 5.222], [2.278, 7.878, 5.18], [9.487, 4.816, 5.276], [2.428, 1.542, 9.894], [6.325, 6.048, 15.216], [5.515, 5.344, 6.539], [2.284, 7.912, 8.263], [7.001, 1.409, 13.831], [2.138, 6.531, 7.44], [2.01, 1.713, 7.41], [8.977, 10.372, 8.878], [0.417, 6.686, 10.247], [2.176, 3.661, 13.884], [8.035, 3.795, 10.568], [3.814, 0.082, 8.29], [1.738, 9.137, 7.366], [0.222, 5.32, 9.42], [0.358, 2.605, 11.032], [6.823, 7.216, 9.813], [2.982, 8.897, 11.832], [0.914, 1.194, 10.507], [0.465, 4.179, 5.701], [3.65, 2.209, 5.424], [8.105, 9.658, 10.056], [7.871, 9.886, 23.627], [2.623, 2.875, 23.645], [5.96, 8.186, 19.568], [2.623, 9.879, 23.632], [5.066, 6.372, 23.694], [2.399, 7.832, 19.518], [6.496, 2.875, 22.153], [10.31, 2.879, 23.691], [7.87, 2.882, 23.621], [1.25, 9.88, 22.161], [10.312, 6.382, 23.684], [6.28, 7.963, 17.674], [8.687, 7.912, 16.42], [6.449, 10.047, 20.061], [0.365, 9.898, 16.213], [2.815, 0.396, 12.951], [5.37, 4.587, 19.499], [2.623, 6.382, 23.643], [5.067, 2.87, 23.688], [1.252, 2.881, 22.17], [9.807, 4.65, 19.649], [0.843, 7.579, 14.218], [10.636, 4.63, 21.875], [6.301, 1.554, 15.928], [2.659, 8.127, 21.681], [3.054, 0.475, 17.92], [0.503, 4.654, 17.983], [1.06, 0.197, 11.804], [7.907, 8.129, 21.676], [8.843, 9.845, 16.174], [10.634, 8.131, 21.869], [3.637, 6.024, 19.105], [2.662, 4.632, 21.688], [9.165, 8.13, 23.258], [3.915, 1.122, 23.266], [2.739, 2.072, 16.598], [3.157, 3.911, 17.191], [7.909, 4.637, 21.672], [1.72, 8.47, 15.642], [5.066, 9.872, 23.691], [6.254, 6.313, 20.138], [10.312, 9.88, 23.684], [9.162, 1.13, 23.255], [7.906, 1.13, 21.669], [9.335, -0.224, 18.313], [1.424, 9.636, 20.01], [10.635, 1.133, 21.871], [5.379, 1.123, 21.87], [1.645, 8.372, 17.761], [6.321, 2.837, 20.024], [5.384, 4.626, 21.878], [3.915, 8.122, 23.267], [5.882, 1.03, 17.88], [2.242, 4.463, 19.108], [9.162, 4.63, 23.258], [7.654, 6.419, 17.139], [6.497, 9.876, 22.158], [3.814, 3.218, 19.548], [8.338, 4.7, 15.964], [6.586, 9.934, 15.659], [2.659, 1.134, 21.681], [5.383, 8.124, 21.876], [0.926, 1.752, 17.486], [7.872, 6.381, 23.637], [8.658, 5.999, 18.751], [1.253, 6.38, 22.166], [6.502, 6.376, 22.164], [3.918, 4.623, 23.271], [0.83, -0.154, 18.203], [4.166, 8.854, 19.142], [1.173, 6.223, 20.023], [8.965, 3.111, 18.793], [9.912, 3.16, 16.731], [2.462, 10.019, 14.609], [7.28, 4.059, 13.523], [6.847, 9.599, 13.505], [4.341, 5.542, 16.176], [2.806, 2.366, 13.116], [9.0, 9.699, 14.148], [3.258, 6.573, 12.332], [3.601, 7.686, 15.943], [10.259, 8.594, 12.694], [8.295, 1.475, 16.484], [4.43, 1.132, 19.685], [5.911, 3.513, 15.614], [4.784, 0.058, 12.553], [4.307, 1.153, 15.674], [7.831, 1.249, 19.15], [1.003, 3.254, 20.104], [4.649, 9.513, 16.866], [9.168, 4.502, 11.538], [5.255, 8.012, 12.626]]}, "notes_on_the_results": {"known_limit": "Where our DFT code holds a lanthanide's 4f shell in the core, it uses pslibrary's PAW files with an added f projector. That projector was set by agreement with VASP, so a repeat in VASP isn't wholly independent. "}, "run_times": ["melt and quench of 2 cells with the learned potential PET-MAD, 64 runs (164 atoms): 2,499 to 4,549 s each on 4 vCPUs (AMD EPYC, Intel Xeon).", "r²SCAN relaxation in our DFT code, 127 runs (164 atoms): 147 to 1,082 s each on 16 vCPUs (AMD EPYC, Intel Xeon).", "HSE06 single point in our DFT code, 4 runs (164 atoms): 562 to 1,181 s each on 16 vCPUs (AMD EPYC, Intel Xeon)."]}